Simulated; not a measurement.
{"formula": "Hf2Ta2C3", "space_group": "C2/m", "property": "surface energy and work function", "of": {"face": "(2 0 -1)", "termination": "Hf, with C at 0.56 Å beneath it as cut"}, "method": {"name": "r²SCAN on a slab", "program": "dft", "known_error": "In our r²SCAN tests, work functions were 0.2 eV too low on average and up to 0.7 (37 faces of 16 crystals), and five elements' mean surface energies within 21% of measurement; compounds' are untested."}, "notes": ["The surface stress is rough: in our test on one face of a metal, it went from 0.8 to 1.9 N/m with the mesh and the thickness.", "The cut breaks 27.7 Hf–Ta (3.13 to 3.25 Å), 18.4 Hf–C (2.32 Å), 9.2 Hf–Hf (3.28 Å) and 4.6 Ta–Ta (3.69 Å) bonds per nm², for the two new faces together.", "The slab is bare and stoichiometric. A learned potential (PET-OMat) chose its cut and starting positions, from which r²SCAN relaxed it. A reconstruction may have been missed, and no other thickness was tried.", "The values leave out spin–orbit coupling."], "structure": {"cell": {"a": 10.821, "b": 3.225, "c": 5.486, "beta": 103.78}, "sites": [["Hf", "4i", 0.3798, 0, 0.1377], ["Ta", "4i", 0.138, 0, 0.3568], ["C", "2a", 0, 0, 0], ["C", "4i", 0.2505, 0, 0.7484]], "relaxed_in": "r²SCAN", "starting_structure": "a calculated one from the Alexandria database", "slab": {"atoms": 28, "thickness_A": 17.1, "surface_cell": {"a": 3.23, "b": 6.92, "gamma": 76.5}}}, "values": {"surface_energy_J_per_m2": 3.11, "work_function_eV": 3.73, "tensile_surface_stress_averaged_over_directions_N_per_m": -1.2, "outer_atoms_move_out_from_slab_middle_A": {"Hf": -0.18}}, "ground_state": {"method": "r²SCAN", "program": "dft", "energy_above_hull_meV_per_atom": 39, "magnetic_order": "none"}, "run_times": {"this_property": ["The learned potential PET-OMat, first guess at the structure, which DFT may not use (7 atoms): 8 s on 4 vCPUs (Intel Xeon).", "The learned potential PET-OMat, screening and relaxations of candidate slabs, 4 runs (at most 112 atoms): from 26 s (1 face) to 95 s (15 faces) on 16 vCPUs, summing to 3.6 min.", "r²SCAN relaxation in a fixed cell, 2 runs (cell with vacuum, 6 steps): 67 s (21 atoms, 84 k-points) and 2.2 min (28 atoms, 72 k-points) on 4 vCPUs (AMD EPYC 9R45).", "r²SCAN single point, 3 runs: from 1.7 min (7 atoms, 2,176 k-points) to 5.0 min (28 atoms, 136 k-points, cell with vacuum) on 4 vCPUs (Intel Xeon), summing to 8.7 min.", "r²SCAN single point (7 atoms, 2,210 k-points): 23 s on 16 vCPUs (AMD EPYC).", "r²SCAN relaxation in a fixed cell, 2 runs (cell with vacuum): 45 s (21 atoms, 84 k-points, 5 steps) and 2.3 min (42 atoms, 42 k-points, 6 steps) on 16 vCPUs (Intel Xeon).", "r²SCAN single point, 4 runs: from 33 s (14 atoms, 1,170 k-points) to 65 s (42 atoms, 90 k-points, cell with vacuum) on 16 vCPUs, summing to 3.1 min.", "Together these used 3.5 vCPU-hours.", "These runs were for 4 cuts of its faces together."]}}